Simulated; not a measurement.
{"formula": "V4Mo4Cr", "space_group": "I4/mmm", "property": "optical response and colour of a metal", "method": {"name": "r²SCAN", "program": "dft", "known_error": "In our tests on 21 metals, its reflectance near 633 nm missed the measured one by 4 percentage points in the median, but by 19 to 28 in copper, TiN and AuAl₂, and in an earlier test by 38 in VN."}, "notes": ["The spectrum is that of independent particles, without local fields or spin–orbit coupling. The free electrons' damping isn't calculated, but taken as 0.1 eV. The transitions between bands are smeared by 0.1 eV, and their lifetimes, which would smooth peaks and dips, are left out.", "A reflectance is a flat surface's at normal incidence, and the colour is that of its mirror reflection in daylight. They and ε are means over polarisations. The film is free-standing and has that mean ε, and the sunlight is AM1.5G. The sphere is far smaller than the wavelength, and a value for a range is a mean over photon energy. The dip is the lowest clear local minimum from 390 to 750 nm, and its place is only rough.", "These are the figures of the magnetic order that is given, and can change much with that order. The plasma energy and colour can be far off if the moments are false.", "The lowest plasmon is taken as the first energy at which ε₁ rises through zero with an ε₂ under 2, or under 5 if that zero is sharp. The strongest peak of energy loss can lie far higher. Over 8 eV ε₁ often grazes zero, so the plasmon can be many eV wide, and another zero could have counted. Its energy hasn't been tested against measurement.", "The remaining notes are on the crystal's structure and ground state.", "r²SCAN puts the magnetic metals Cr, Fe and Co too low in energy beside many of their compounds, so one that has been made can seem unstable, most of all where that element is among its competing phases.", "r²SCAN can give a metal moments that are too large, or that the real one lacks, and can choose the wrong order."], "caution": "The crystal's structure or ground state is in some doubt; see the notes after the results.", "values": {"unscreened_plasma_energy_of_free_electrons_eV": 6.12, "least_unscreened_plasma_energy_over_polarisations_eV": 5.62, "polarisation_of_plasmon_and_onset": "along c", "lowest_plasmon_eV": 11.11, "interband_onset_eV": null, "reflectance_percent": {"450 nm": 57, "550 nm": 59, "633 nm": 60, "650 nm": 61}, "permittivity_at_633_nm": {"ε1": -0.38, "ε2": 30}, "dip_in_reflectance": {"wavelength_nm": 410, "reflectance_percent": 56}, "interband_ε2": {"0.5 eV": 71, "0.75 eV": 47, "1 eV": 44, "1.25 eV": 41, "1.5 eV": 34, "2 eV": 29, "3 eV": 24, "5 eV": 13}, "plasmonic_quality_−ε1/ε2_at_633_nm": 0.01, "colour_CIELAB": {"L*": 82, "a*": 0, "b*": 2, "C*": 2}, "sunlight_absorbed_by_an_opaque_piece_percent": 34, "daylight_through_a_10_nm_film_percent": 14, "width_of_hyperbolic_range_eV": 0.0, "absorption_of_a_small_sphere_in_water_um2_per_um3": {"400 to 700 nm": 9.5, "700 to 1350 nm": 3.7}, "mean_interband_ε2_from_800_to_2500_nm": 45}, "structure": {"cell": {"a": 9.123, "c": 3.055}, "sites": [["V", "8h", 0.3368, 0.3368, 0], ["Mo", "8i", 0.3279, 0, 0], ["Cr", "2a", 0, 0, 0]], "relaxed_in": "r²SCAN", "starting_structure": "a calculated one from the Alexandria database"}, "ground_state": {"method": "r²SCAN", "program": "dft", "energy_above_hull_meV_per_atom": 46, "magnetic_order": "ferrimagnetic", "kind_of_order_is_decided_in_this_method": false}, "notes_on_the_results": {"notes": ["The free electrons' plasma energy is 6.12 eV (5.6 across c and 7.0 along c). The plasmon is given for light polarised along c, where the crystal conducts best. That polarisation's ε₁ first rises through zero at 2.05 eV, but with an ε₂ of 30 that is too damped to count as a plasmon. The lowest zero that is sharp, or has little loss, is the plasmon at 11.11 eV.", "For light polarised along c, the ε₂ of the transitions between bands is already over 1 at 0.3 eV, the lowest energy that is looked at, so no onset is given. A clear window, in which it stays under 1 just above the plasmon, is looked for only where the plasmon lies under 5 eV.", "The absorption of a small sphere of it in water has no strong, clear peak between 0.5 and 5 eV, but rises to 28 μm² per μm³ by 5 eV. The sphere's plasmon needs ε₁ near −3.5 and a small ε₂.", "From 3.24 eV to 3.52 eV, ε₁ is negative for one polarisation and positive for another, and that is the widest of several such stretches. But to count as hyperbolic it has to be larger in size than ε₂ in both, and no such range is 0.05 eV wide. Within that stretch it comes nearest at 3.45 eV, where ε is 0.92 + 27i across c and −0.83 + 27i along c.", "The remaining notes are on the crystal's structure and ground state.", "The magnetic order is undecided, since the lowest states are too close to rank with confidence."]}, "run_times": {"this_property": ["r²SCAN single point with independent-particle optics (9 atoms, 1,280 k-points, 640-point k-mesh for the optics, 148 bands, k·p interpolation between the k-points, spin-polarised): 75 s on 16 vCPUs (AMD EPYC)."]}}